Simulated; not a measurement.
{"formula": "SrAu2Sn", "space_group": "P6_3/mmc", "property": "Mössbauer parameters", "of": {"nucleus": "197Au"}, "method": {"name": "r²SCAN", "program": "dft", "known_error": "Those of linear gold(I) were 11 to 38% too small, and those of square-planar gold(III) up to 1.9 mm/s off, most of all where the measured one is near zero."}, "notes": ["Spin–orbit coupling is left out, which can move the gradients at and beside Au and Sn. In our tests it moved some heavy elements' by next to nothing, and Bi's in Bi₂Se₃ by over half.", "The line was fitted to shifts from −1.47 to +2.45 mm/s, so one outside that range may be further off."], "values": {"sites": {"Au": {"isomer_shift_mm_per_s": null, "quadrupole_splitting_mm_per_s": 1.44, "Vzz_1e21_V_per_m2": 13.6, "asymmetry": 0, "Vzz_axis": "along c"}}}, "structure": {"cell": {"a": 4.721, "c": 10.452}, "sites": [["Sr", "2c", "1/3", "2/3", 0.25], ["Au", "4f", "1/3", "2/3", 0.5777], ["Sn", "2a", 0, 0, 0]], "relaxed_in": "r²SCAN", "starting_structure": "a calculated one from the Alexandria database"}, "ground_state": {"method": "r²SCAN", "program": "dft", "energy_above_hull_meV_per_atom": 59, "magnetic_order": "none"}, "notes_on_the_results": {"notes": ["The parameters are for atoms at rest. Velocities are for the γ ray of 77.3 keV. The splitting has the sign of eQVzz, for the ground level's tabulated quadrupole moment Q of +547 mb (Stone, IAEA, INDC(NDS)-0833, 2021).", "At Au the isomer shift comes out as +4.04 mm/s.", "By Löwdin's projections in the DFT code, Au's d orbitals hold 9.69 electrons, and dxy + dx²−y² − (dxz + dyz)/2 − dz² is −0.05, with z along the axis of Vzz. These counts move charge from anions to cations, so they compare only between sites with like neighbours, and to about 0.03 electron. A positive imbalance makes Vzz more positive, but uneven p orbitals, which aren't counted, often outweigh it.", "The isomer shift is against a source in Pt, from the density at the nucleus by a straight line that is fitted to the measured shifts of 12 sites. It misses those by nearly a fifth of their range, so the shift isn't given as a value.", "The remaining notes are on the crystal's structure and ground state.", "Another structure of this formula, one from Alexandria in space group Pnma, lies 29 meV per atom below the crystal."]}, "run_times": {"this_property": ["r²SCAN single point with electric field gradients (8 atoms, 2,312 k-points): 2.1 min on 4 vCPUs (Intel Xeon).", "r²SCAN single point with electric field gradients on a coarser k-mesh as a check (8 atoms, 1,176 k-points): 79 s on 4 vCPUs (Intel Xeon).", "r²SCAN single point (8 atoms, 605 k-points): 33 s on 4 vCPUs (Intel Xeon).", "Together these used 16 vCPU-minutes."]}}